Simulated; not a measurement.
{"formula": "BaSr2Fe2O6", "space_group": "I4/mmm", "property": "phonon spectrum", "method": {"name": "harmonic phonons by finite displacements in r²SCAN+U", "program": "The DFT code for the forces and phonopy 4.13 for the interpolation, with our own scripts for the force constants and sums", "known_error": "In our tests of r²SCAN on magnetic insulators, mostly with a U, the highest optical frequency at Γ, without any longitudinal shift, was typically 1% from the measured one and at worst 35% (17 crystals), and the entropy, which lacks the spins' part, up to 22% too low (4)."}, "notes": ["The force constants are from frozen waves at 5 distinct wavevectors, on a superlattice that is at least 7 Å across.", "Its magnetic state has less symmetry than its space group, as has any distortion that comes with it, which can split modes, and where it makes two kinds of one named point, the softer is listed.", "The LO–TO splitting is from Born charges and ε∞ found by perturbation theory with PBEsol+U, on the crystal as relaxed in PBEsol+U, with a U of 3.5 eV on Fe, so the longitudinal modes and the highest frequency are less sure than the rest.", "The optical frequencies at Γ are without the shift of the longitudinal modes.", "On a superlattice under 10 Å across the displacements may be off by 5% or more, since it has few of the long waves on which they rest.", "The sums over the modes are given whether or not the crystal survives to each temperature, and leave out anharmonicity, thermal expansion and the spins' part.", "An instability between the calculated wavevectors could be missed, as could a weak one to a uniform strain.", "The Debye temperature is that of a Debye spectrum with the same mean frequency, and can lie far from the usual one, which rests on the sound waves.", "The dispersion's lines are in the reciprocal axes of the conventional cell, and run from Γ up to the wave that doubles the primitive cell. A point with * is interpolated, which is least sure for the lowest branches, and can make a real mode imaginary. At ζ = 0 the longitudinal modes have their shift for that direction. On a superlattice under 10 Å across, a low mode with * can be off by half or more, as one was in our test of HfVGe. The moments make some equivalent directions unlike. Each line is only one of those, and its indices don't say which.", "Wavevectors q are in the reciprocal axes of the conventional cell.", "The remaining notes are on the crystal's structure and ground state.", "In our tests on oxides, the gap in r²SCAN with a U missed measured ones by 0.5 eV on average, and was about as often too wide as too narrow.", "r²SCAN+U can choose the wrong magnetic order, or give one to a crystal that really has none."], "values": {"has_imaginary_modes": false, "highest_frequency_cm-1": 702, "optical_frequencies_at_gamma_cm-1": [82, 82, 95, 95, 148, 148, 151, 151, 173, 175, 179, 192, 217, 221, 221, 245, 246, 252, 287, 287, 296, 296, 380, 433, 505, 505, 507, 507, 637, 663], "highest_longitudinal_frequency_at_gamma_cm-1": 697, "frequencies_at_zone_boundary_cm-1": {"q = (0, 0, 1)": [47, 47, 54, 54, 96, 99, 102, 102, 143, 144, 156, 157, 183, 216, 221, 221, 222, 234, 245, 246, 253, 287, 287, 296, 296, 435, 438, 505, 505, 507, 507, 663, 702], "q = (1/2, 0, 1/2)": [90, 90, 103, 106, 106, 118, 121, 134, 143, 166, 167, 180, 188, 192, 206, 246, 246, 280, 290, 323, 329, 330, 345, 357, 366, 407, 445, 473, 475, 537, 538, 636, 639], "q = (1/2, 1/2, 0)": [92, 103, 104, 106, 112, 114, 115, 130, 141, 145, 147, 179, 190, 192, 199, 247, 247, 292, 299, 303, 307, 312, 312, 333, 337, 347, 349, 449, 481, 570, 571, 662, 665]}, "dispersion_cm-1": {"(ζ, 0, 0)": {"ζ = 0": [0, 0, 0, 82, 82, 95, 96, 148, 151, 151, 173, 173, 175, 179, 192, 217, 221, 222, 245, 246, 252, 287, 296, 296, 380, 409, 433, 505, 507, 507, 585, 637, 663], "ζ = 1/2*": [90, 94, 100, 106, 106, 114, 122, 133, 148, 166, 167, 174, 190, 194, 205, 246, 246, 280, 290, 323, 327, 332, 345, 357, 366, 407, 445, 473, 475, 537, 538, 636, 639], "ζ = 1": [47, 47, 54, 54, 96, 99, 102, 102, 143, 144, 156, 157, 183, 216, 221, 221, 222, 234, 245, 246, 253, 287, 287, 296, 296, 435, 438, 505, 505, 507, 507, 663, 702]}, "(ζ, ζ, 0)": {"ζ = 0": [0, 0, 0, 82, 82, 95, 96, 148, 151, 151, 173, 173, 175, 179, 192, 217, 221, 222, 245, 246, 252, 287, 296, 296, 380, 409, 433, 505, 507, 507, 585, 637, 663], "ζ = 1/4*": [77, 80, 95, 108, 109, 110, 116, 129, 134, 142, 165, 169, 196, 212, 217, 224, 234, 275, 279, 287, 288, 295, 305, 345, 366, 413, 420, 420, 446, 551, 582, 639, 651], "ζ = 1/2": [92, 103, 104, 106, 112, 114, 115, 130, 141, 145, 147, 179, 190, 192, 199, 247, 247, 292, 299, 303, 307, 312, 312, 333, 337, 347, 349, 449, 481, 570, 571, 662, 665]}, "(0, 0, ζ)": {"ζ = 0": [0, 0, 0, 82, 82, 95, 95, 148, 148, 151, 151, 173, 175, 192, 217, 221, 221, 241, 245, 246, 252, 287, 287, 296, 296, 432, 433, 505, 505, 507, 507, 663, 697], "ζ = 1/2*": [26, 26, 50, 71, 71, 99, 99, 140, 145, 145, 154, 155, 183, 208, 217, 221, 221, 239, 245, 246, 252, 287, 287, 296, 296, 434, 435, 505, 505, 507, 507, 663, 700], "ζ = 1": [47, 47, 54, 54, 96, 99, 102, 102, 143, 144, 156, 157, 183, 216, 221, 221, 222, 234, 245, 246, 253, 287, 287, 296, 296, 435, 438, 505, 505, 507, 507, 663, 702]}}, "density_of_states": {"bin_width_cm-1": 40, "percent_of_modes": [0, 2, 17, 11, 10, 8, 8, 9, 9, 3, 5, 4, 2, 3, 3, 1, 5, 0]}, "mean_frequency_cm-1": 278, "mean_frequency_by_element_cm-1": {"Ba": 114, "Sr": 134, "Fe": 267, "O": 357}, "debye_temperature_of_the_mean_frequency_K": 533, "widest_gap_cm-1": 50, "branch_groups": [{"branches": 31, "range_cm-1": [0, 585], "kinetic_energy_percent": {"O": 52, "Sr": 19, "Fe": 19}}, {"branches": 2, "range_cm-1": [635, 702], "kinetic_energy_percent": {"O": 92}}], "zero_point_energy_meV_per_atom": 51.7, "vibrational_free_energy_meV_per_atom": {"50 K": 51, "100 K": 49, "200 K": 37, "298 K": 16, "600 K": -87, "1000 K": -282}, "vibrational_entropy_J_per_K_mol_atoms": {"50 K": 1.7, "100 K": 6.7, "200 K": 16.6, "298 K": 24.4, "600 K": 40.2, "1000 K": 52.6}, "isochoric_heat_capacity_J_per_K_mol_atoms": {"50 K": 4.2, "100 K": 10.6, "200 K": 17.8, "298 K": 21.0, "600 K": 23.8, "1000 K": 24.5}, "isochoric_specific_heat_at_298_K_J_per_g_K": 0.443, "mean_on_site_force_constant_N_per_m": {"Ba": 123, "Sr": 108, "Fe": 281, "O": 144}, "rms_displacement_along_one_axis_at_298_K_Å": {"Ba": 0.077, "Sr": 0.083, "Fe": 0.067, "O": 0.095}, "rms_displacement_along_one_axis_at_0_K_Å": {"Ba": 0.035, "Sr": 0.04, "Fe": 0.038, "O": 0.062}, "rms_displacement_by_axis_at_298_K_Å": {"Ba": {"c": 0.077, "perpendicular to c": 0.077}, "Sr": {"c": 0.075, "perpendicular to c": 0.086}, "Fe": {"c": 0.07, "perpendicular to c": 0.066}, "O": {"c": 0.098, "perpendicular to c": 0.093}}}, "structure": {"cell": {"a": 3.929, "c": 20.738}, "sites": [["Ba", "2a", 0, 0, 0], ["Sr", "4e", 0, 0, 0.1823], ["Fe", "4e", 0, 0, 0.3912], ["O", "4e", 0, 0, 0.3008], ["O", "8g", 0, 0.5, 0.0915]], "relaxed_in": "r²SCAN+U (U = 2.5 eV on Fe)", "starting_structure": "a calculated one from the Open Quantum Materials Database"}, "ground_state": {"method": "r²SCAN+U", "program": "dft", "energy_above_hull_meV_per_atom": 29, "magnetic_order": "antiferromagnetic"}, "notes_on_the_results": {"notes": ["The zone's boundary is listed only where a wave doubles the cell. The softest mode there has 46% of its kinetic energy on Ba, 21% on Sr, 19% on Fe and 14% on O, and moves the atoms mostly perpendicular to c. Ba moves furthest.", "The forces are those of its calculated antiferromagnetic order at 0 K."]}, "run_times": {"this_property": ["r²SCAN+U single point, 49 runs (spin-polarised): from 14 s (22 atoms, 96 k-points) to 83 s (44 atoms, 48 k-points) on 16 vCPUs, summing to 32 min.", "PBEsol+U single point (22 atoms, 32 k-points, spin-polarised): 17 s on 4 vCPUs (Intel Xeon).", "PBEsol+U single point (22 atoms, 128 k-points, spin-polarised): 14 s on 16 vCPUs (Intel Xeon).", "PBEsol+U relaxation (22 atoms, 32 k-points, spin-polarised, 7 steps): 15 s on 16 vCPUs (Intel Xeon).", "PBEsol+U single point with band energies, 2 runs (22 atoms, 128 k-points, spin-polarised): 16 s (bands at 28 k-points) and 27 s (bands at 56 k-points) on 16 vCPUs (Intel Xeon).", "PBEsol+U DFPT permittivity and Born charges with their ground state (22 atoms, 48 k-points, further k-points of its own for the field's response, spin-polarised): 43 s on 16 vCPUs (Intel Xeon).", "phonopy, phonon spectrum and thermal properties from given force constants (11 atoms): 6 s on 4 vCPUs (Intel Xeon).", "phonopy, phonon density of states from given force constants (11 atoms): 4 s on 4 vCPUs (Intel Xeon).", "phonopy, phonon dispersion from given force constants (11 atoms): 2 s on 4 vCPUs (Intel Xeon).", "Together these used 9.1 vCPU-hours."]}}